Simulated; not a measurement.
{"material": "Ti₂Pd on GaAs(001)", "family": "metallic compounds on III–V and II–VI semiconductors", "design": {"semiconductor": "GaAs", "face": "(001)", "contact": "Ti2Pd"}, "name": "Ti₂Pd on GaAs(001)", "semiconductor": "GaAs", "semiconductor_face": "(001)", "contact": "Ti2Pd", "contact_structure": "relaxed from COD 1522585", "contact_space_group": "I4/mmm", "spin": "none, so any magnetic order is left out", "terminating_element": null, "segregated_element": null, "method": "Periodic cells of alternating semiconductor and contact, each with two interfaces and its own orientation of the contact, which takes the strain. The learned potential PET-MAD chose each cell's endings and arrangement. Our DFT code then relaxed all but the semiconductor's middle in r²SCAN (PAW, 480 eV). A barrier joins r²SCAN's Fermi level to the bulk's HSE06 band edges through the electrostatic potential in that middle, with spin–orbit coupling in the valence edge. It and the interface energy are means of the cell's two interfaces. The interface energy is against the bulk semiconductor and the strained contact, whose strain energy is the learned potential's, at the chemical potentials given, which are in the middle of any range that is left free, and against the pure element for any added atoms. That with no reservoir has each cell at the potentials that favour it least, of those that the two crystals allow. A relaxation has settled once its forces are under 0.12 eV/Å and the next step promises under 0.03 eV, or once they are under 0.35 eV/Å and two steps have gained under 0.03 eV.", "check_against_measurements": {"summary": "This method failed its comparison with measurements on such contacts. Against 47 published barriers of cleanly laid contacts on III–V crystals, nearly all pure metals and two on an antimony-covered face, it was 0.30 eV off (root mean square), and 0.19 eV too low on average. The difference between two contacts on one crystal was 0.22 eV off, which is worse than the 0.17 eV of predicting none, though the difference between two semiconductors under one metal did beat that. These compounds, the ordered alloys and interface energies are unchecked. So these values are this method's, and aren't known to be a real contact's.", "properties": {}}, "notes": ["arsenic's chemical potential is against its layers as r²SCAN relaxed them, which lie much further apart than in grey arsenic", "every interface is clean and at 0 K; the search lets the outer 3 to 4 Å of each crystal mix, which for a reactive metal can take up most or all of the contact, as that may be only 11 Å thick", "the search is short and can miss the lowest arrangement, and the barriers have no image lowering or band bending", "the k-mesh is shifted to leave out the zone's centre, so states at a band's very edge aren't sampled; a negative barrier means that the Fermi level lies in the band, and its size is rough", "VASP supplied the band edges' small steps from the k-mesh to the true extrema, and the spin–orbit shift"], "caution": "Some of these results are doubtful; see the notes after them.", "electron_barrier_eV": 0.47, "hole_barrier_eV": 0.76, "hse06_band_gap_eV": 1.23, "interface_energy_J_per_m2": 0.22, "interface_energy_with_no_reservoir_J_per_m2": 0.71, "values_are": "means over the cells", "cells_without_a_result": 0, "barrier_standard_error_eV": 0.07, "barrier_standard_error_is": "from the 0.14 eV by which such a contact's cells usually scatter", "chemical_potentials_against_the_elements_eV": {"Ga": -0.45, "As": -0.45, "Ti": -0.35, "Pd": -0.7}, "cells": [{"contact_face": "(001)", "contact_strains_percent": [2.2, 2.2], "area_angstrom2": 80.4, "formula": "As45Ga40Pd16Ti48", "electron_barrier_eV": 0.39, "hole_barrier_eV": 0.83, "interface_energy_J_per_m2": 0.24, "k_mesh": [4, 4, 1], "largest_force_eV_per_angstrom": 0.072, "relaxation_settled": true, "thickest_mixed_layer_angstrom": 1.8, "contact_atoms": 64, "contact_atoms_over_3.6_angstrom_from_the_semiconductors": 30, "structure_from_the_learned_potential": {"lattice_angstrom": [[4.01, 8.019, 0.0], [-8.019, 4.01, 0.0], [0.589, 1.105, 36.419]], "species": ["Pd", "Pd", "Pd", "Pd", "Pd", "Pd", "Pd", "Pd", "Ti", "Ti", "Ti", "Ti", "Ti", "Ti", "Ti", "Ti", "As", "As", "As", "Ga", "Ti", "Ti", "Ti", "Ti", "As", "Ti", "Ti", "Ti", "Ga", "Ga", "Ga", "Ga", "As", "As", "As", "As", "As", "Ga", "Ga", "Ga", "Ga", "Ga", "As", "As", "As", "As", "As", "Ga", "Ga", "Ga", "Ga", "Ga", "As", "As", "As", "As", "As", "Ga", "Ga", "Ga", "Ga", "Ga", "As", "As", "As", "As", "As", "Ga", "Ga", "Ga", "Ga", "Ga", "As", "As", "As", "As", "As", "Ga", "Ga", "Ga", "Ga", "Ga", "As", "As", "As", "As", "As", "Ga", "Ga", "Ga", "Ga", "Ga", "As", "As", "As", "As", "As", "Ga", "Ga", "Ga", "Ga", "Ga", "Ti", "As", "As", "As", "As", "As", "As", "Ti", "Ti", "Ti", "Ti", "Ti", "Ti", "Ti", "Ti", "Ti", "Ti", "Ti", "Ti", "Ti", "Ti", "Ti", "Ti", "Pd", "Pd", "Pd", "Pd", "Pd", "Pd", "Pd", "Pd", "Ti", "Ti", "Ti", "Ti", "Ti", "Ti", "Ti", "Ti", "Ti", "Ti", "Ti", "Ti", "Ti", "Ti", "Ti", "Ti"], "cartesian_positions_angstrom": [[-0.912, 4.194, -15.415], [-1.922, 6.965, -15.374], [1.293, 8.051, -15.346], [-2.937, 10.078, -15.318], [2.141, 5.151, -15.324], [0.129, 0.967, -15.319], [-3.671, 3.294, -15.319], [-4.679, 6.011, -15.283], [-0.759, 9.098, -14.131], [1.147, 3.059, -14.02], [-5.805, 4.094, -13.78], [-1.785, 2.115, -13.755], [-3.894, 8.03, -13.713], [0.121, 6.086, -13.715], [3.137, 7.062, -13.687], [-2.787, 5.125, -13.123], [-3.937, 2.744, -12.427], [-1.647, 7.503, -12.368], [-0.51, 3.936, -12.265], [-5.206, 6.189, -12.228], [-2.613, 10.018, -12.214], [0.208, 1.156, -12.023], [2.01, 4.903, -11.978], [1.098, 8.148, -11.962], [3.356, 6.922, -11.112], [-3.509, 7.554, -10.686], [-1.239, 5.776, -10.586], [-4.439, 4.28, -10.543], [-1.394, 1.911, -10.052], [-6.5, 6.054, -9.903], [-1.925, 9.922, -9.761], [1.24, 6.294, -9.678], [-2.047, 4.024, -8.842], [2.021, 4.104, -8.653], [-1.909, 7.74, -8.561], [-5.95, 4.001, -8.392], [1.921, 8.175, -8.345], [-0.06, 4.024, -7.212], [-3.966, 7.969, -7.164], [-3.881, 4.019, -7.102], [3.972, 7.994, -7.034], [-0.033, 8.046, -6.953], [-4.019, 2.051, -5.64], [-3.994, 6.013, -5.69], [-3.997, 9.968, -5.699], [0.002, 2.037, -5.713], [-0.014, 5.971, -5.679], [2.005, 6.015, -4.253], [-2.005, 2.005, -4.253], [-2.005, 6.015, -4.253], [-2.005, 10.024, -4.253], [-6.015, 6.015, -4.253], [2.005, 8.019, -2.835], [-2.005, 4.01, -2.835], [-2.005, 8.019, -2.835], [-6.015, 4.01, -2.835], [2.005, 4.01, -2.835], [-4.01, 8.019, -1.418], [4.01, 8.019, -1.418], [0.0, 4.01, -1.418], [0.0, 8.019, -1.418], [-4.01, 4.01, -1.418], [-4.01, 10.024, 0.0], [0.0, 2.005, 0.0], [0.0, 6.015, 0.0], [-4.01, 2.005, 0.0], [-4.01, 6.015, 0.0], [-2.005, 6.015, 1.418], [-2.005, 10.024, 1.418], [-6.015, 6.015, 1.418], [2.005, 6.015, 1.418], [-2.005, 2.005, 1.418], [-2.005, 8.019, 2.835], [-6.015, 4.01, 2.835], [2.005, 4.01, 2.835], [2.005, 8.019, 2.835], [-2.005, 4.01, 2.835], [0.0, 4.01, 4.253], [0.0, 8.019, 4.253], [-4.01, 4.01, 4.253], [-4.01, 8.019, 4.253], [0.0, 0.0, 4.253], [-0.009, 6.028, 5.699], [-4.016, 1.985, 5.706], [-3.985, 6.023, 5.664], [-4.074, 10.038, 5.66], [0.037, 1.99, 5.672], [-5.963, 6.077, 7.076], [-2.092, 10.029, 7.057], [-1.953, 1.933, 7.085], [-2.013, 6.051, 7.118], [1.974, 6.029, 7.138], [-5.958, 4.058, 8.441], [-1.961, 3.955, 8.456], [-2.157, 8.073, 8.551], [-5.909, 8.046, 8.587], [1.998, 7.973, 8.682], [-3.982, 3.31, 9.654], [-0.134, 8.84, 9.71], [0.036, 3.899, 9.832], [-7.789, 4.219, 10.022], [-4.006, 8.468, 10.22], [2.653, 6.484, 11.367], [0.874, 2.2, 11.602], [-3.252, 4.306, 11.82], [0.062, 5.356, 11.837], [1.798, 9.122, 11.953], [-2.448, 11.06, 11.966], [-1.357, 8.13, 11.932], [-1.161, 3.235, 12.833], [-4.299, 2.182, 12.863], [-5.254, 5.22, 12.98], [-3.431, 9.036, 13.016], [1.979, 4.121, 13.022], [-2.262, 6.183, 13.037], [-0.226, 0.256, 13.062], [0.745, 7.264, 13.169], [-0.177, 5.148, 14.607], [-3.241, 4.155, 14.603], [-6.284, 3.156, 14.637], [0.786, 2.21, 14.643], [-2.245, 1.287, 14.667], [-1.29, 8.212, 14.665], [2.759, 6.207, 14.698], [-4.239, 7.097, 14.825], [-4.293, 2.196, 16.216], [-1.183, 3.225, 16.23], [-2.138, 6.129, 16.221], [-5.308, 5.078, 16.24], [0.753, 7.238, 16.234], [-0.235, 0.21, 16.245], [-3.288, 9.222, 16.257], [1.764, 4.201, 16.262], [-2.244, 1.203, 17.81], [2.749, 6.196, 17.835], [-6.273, 3.158, 17.839], [-1.258, 8.208, 17.782], [-0.198, 5.198, 17.81], [0.786, 2.174, 17.836], [-4.256, 7.158, 17.812], [-3.242, 4.18, 17.777], [-4.246, 2.192, 19.459], [0.748, 7.239, 19.491], [-0.237, 0.164, 19.469], [-3.271, 9.172, 19.505], [-2.24, 6.201, 19.411], [-1.234, 3.198, 19.499], [1.779, 4.166, 19.498], [-5.225, 5.157, 19.523]]}, "structure_relaxed_in_r2scan": {"lattice_angstrom": [[4.01, 8.019, 0.0], [-8.019, 4.01, 0.0], [0.68, 1.118, 36.423]], "species": ["Pd", "Pd", "Pd", "Pd", "Pd", "Pd", "Pd", "Pd", "Ti", "Ti", "Ti", "Ti", "Ti", "Ti", "Ti", "Ti", "As", "As", "As", "Ga", "Ti", "Ti", "Ti", "Ti", "As", "Ti", "Ti", "Ti", "Ga", "Ga", "Ga", "Ga", "As", "As", "As", "As", "As", "Ga", "Ga", "Ga", "Ga", "Ga", "As", "As", "As", "As", "As", "Ga", "Ga", "Ga", "Ga", "Ga", "As", "As", "As", "As", "As", "Ga", "Ga", "Ga", "Ga", "Ga", "As", "As", "As", "As", "As", "Ga", "Ga", "Ga", "Ga", "Ga", "As", "As", "As", "As", "As", "Ga", "Ga", "Ga", "Ga", "Ga", "As", "As", "As", "As", "As", "Ga", "Ga", "Ga", "Ga", "Ga", "As", "As", "As", "As", "As", "Ga", "Ga", "Ga", "Ga", "Ga", "Ti", "As", "As", "As", "As", "As", "As", "Ti", "Ti", "Ti", "Ti", "Ti", "Ti", "Ti", "Ti", "Ti", "Ti", "Ti", "Ti", "Ti", "Ti", "Ti", "Ti", "Pd", "Pd", "Pd", "Pd", "Pd", "Pd", "Pd", "Pd", "Ti", "Ti", "Ti", "Ti", "Ti", "Ti", "Ti", "Ti", "Ti", "Ti", "Ti", "Ti", "Ti", "Ti", "Ti", "Ti"], "cartesian_positions_angstrom": [[-0.995, 4.202, -15.362], [-1.989, 6.942, -15.322], [1.275, 8.052, -15.299], [-2.979, 10.122, -15.305], [2.161, 5.145, -15.281], [0.111, 0.972, -15.274], [-3.756, 3.298, -15.319], [-4.764, 6.04, -15.269], [-0.791, 9.106, -14.087], [1.099, 3.084, -13.995], [-5.816, 4.1, -13.745], [-1.868, 2.148, -13.701], [-3.911, 8.047, -13.692], [0.071, 6.097, -13.708], [3.093, 7.076, -13.696], [-2.86, 5.11, -13.07], [-4.03, 2.735, -12.289], [-1.708, 7.498, -12.354], [-0.553, 3.948, -12.23], [-5.252, 6.225, -12.226], [-2.707, 10.013, -12.215], [0.166, 1.175, -12.054], [1.966, 4.942, -11.942], [0.997, 8.136, -12.008], [3.276, 7.0, -11.119], [-3.556, 7.474, -10.617], [-1.291, 5.772, -10.58], [-4.24, 4.486, -10.53], [-1.388, 1.865, -10.024], [-6.51, 6.028, -9.91], [-2.031, 9.873, -9.755], [1.16, 6.283, -9.654], [-1.989, 3.974, -8.787], [2.081, 4.09, -8.696], [-1.883, 7.702, -8.53], [-5.924, 3.974, -8.432], [1.946, 8.139, -8.334], [0.008, 4.029, -7.216], [-3.937, 7.965, -7.164], [-3.875, 4.011, -7.109], [4.006, 7.993, -7.033], [-0.012, 8.06, -6.944], [-4.016, 2.058, -5.627], [-3.997, 6.006, -5.683], [-3.99, 9.966, -5.689], [0.013, 2.038, -5.704], [-0.004, 5.98, -5.668], [2.005, 6.015, -4.253], [-2.005, 2.005, -4.253], [-2.005, 6.015, -4.253], [-2.005, 10.024, -4.253], [-6.015, 6.015, -4.253], [2.005, 8.019, -2.835], [-2.005, 4.01, -2.835], [-2.005, 8.019, -2.835], [-6.015, 4.01, -2.835], [2.005, 4.01, -2.835], [-4.01, 8.019, -1.418], [4.01, 8.019, -1.418], [0.0, 4.01, -1.418], [0.0, 8.019, -1.418], [-4.01, 4.01, -1.418], [-4.01, 10.024, 0.0], [0.0, 2.005, 0.0], [0.0, 6.015, 0.0], [-4.01, 2.005, 0.0], [-4.01, 6.015, 0.0], [-2.005, 6.015, 1.418], [-2.005, 10.024, 1.418], [-6.015, 6.015, 1.418], [2.005, 6.015, 1.418], [-2.005, 2.005, 1.418], [-2.005, 8.019, 2.835], [-6.015, 4.01, 2.835], [2.005, 4.01, 2.835], [2.005, 8.019, 2.835], [-2.005, 4.01, 2.835], [0.0, 4.01, 4.253], [0.0, 8.019, 4.253], [-4.01, 4.01, 4.253], [-4.01, 8.019, 4.253], [0.0, 0.0, 4.253], [-0.074, 6.02, 5.665], [-4.029, 1.983, 5.682], [-4.02, 6.012, 5.679], [-4.089, 10.038, 5.653], [0.03, 1.989, 5.668], [-6.001, 6.04, 7.12], [-2.092, 10.02, 7.048], [-1.971, 1.936, 7.058], [-2.051, 6.052, 7.143], [1.9, 6.006, 7.079], [-5.947, 4.013, 8.483], [-1.945, 3.939, 8.436], [-2.262, 8.078, 8.545], [-5.956, 8.063, 8.566], [1.877, 7.956, 8.578], [-3.933, 3.261, 9.674], [-0.235, 8.814, 9.71], [0.036, 3.785, 9.862], [-7.717, 3.485, 10.05], [-4.11, 8.662, 10.206], [2.122, 6.598, 10.792], [0.948, 2.212, 11.712], [-3.182, 4.318, 11.793], [0.015, 5.355, 11.792], [1.874, 9.097, 11.848], [-2.145, 11.177, 12.06], [-1.325, 8.212, 11.921], [-1.12, 3.217, 12.831], [-4.149, 2.195, 12.989], [-5.142, 5.294, 13.008], [-3.365, 9.17, 12.997], [2.025, 4.236, 12.951], [-2.226, 6.234, 13.016], [-0.157, 0.17, 12.954], [0.787, 7.271, 13.144], [-0.155, 5.177, 14.606], [-3.151, 4.198, 14.614], [-6.213, 3.209, 14.686], [0.835, 2.246, 14.593], [-2.142, 1.24, 14.635], [-1.239, 8.231, 14.665], [2.812, 6.231, 14.736], [-4.198, 7.212, 14.785], [-4.191, 2.208, 16.222], [-1.15, 3.223, 16.232], [-2.152, 6.181, 16.228], [-5.21, 5.177, 16.228], [0.79, 7.246, 16.254], [-0.178, 0.241, 16.214], [-3.205, 9.244, 16.264], [1.797, 4.212, 16.266], [-2.196, 1.214, 17.845], [2.803, 6.22, 17.863], [-6.209, 3.202, 17.861], [-1.193, 8.237, 17.83], [-0.172, 5.228, 17.838], [0.828, 2.198, 17.845], [-4.216, 7.21, 17.856], [-3.201, 4.202, 17.815], [-4.205, 2.216, 19.499], [0.808, 7.247, 19.527], [-0.185, 0.194, 19.471], [-3.206, 9.219, 19.521], [-2.202, 6.226, 19.441], [-1.188, 3.209, 19.52], [1.801, 4.201, 19.52], [-5.2, 5.188, 19.526]]}}, {"contact_face": "(001)", "contact_strains_percent": [-3.6, -3.6], "area_angstrom2": 80.4, "formula": "As45Ga40Pd27Ti57", "electron_barrier_eV": 0.53, "hole_barrier_eV": 0.69, "interface_energy_J_per_m2": 0.21, "depth_of_the_deepest_atom_whose_bonding_differs_from_the_bulks_angstrom": 4.3, "k_mesh": [4, 4, 1], "largest_force_eV_per_angstrom": 0.063, "relaxation_settled": true, "thickest_mixed_layer_angstrom": 3.7, "contact_atoms": 84, "contact_atoms_over_3.6_angstrom_from_the_semiconductors": 49, "structure_from_the_learned_potential": {"lattice_angstrom": [[4.01, 8.019, 0.0], [-8.019, 4.01, 0.0], [-3.53, -3.293, 40.345]], "species": ["Pd", "Pd", "Pd", "Pd", "Pd", "Pd", "Pd", "Pd", "Pd", "As", "Ti", "Ti", "Ti", "Ti", "Ti", "Ti", "Ti", "Ti", "As", "As", "As", "Ti", "As", "Ga", "Ga", "Ga", "Ga", "Ga", "Ti", "As", "As", "As", "As", "As", "Ga", "Ga", "Ga", "Ga", "Ga", "As", "As", "As", "As", "As", "Ga", "Ga", "Ga", "Ga", "Ga", "As", "As", "As", "As", "As", "Ga", "Ga", "Ga", "Ga", "Ga", "As", "As", "As", "As", "As", "Ga", "Ga", "Ga", "Ga", "Ga", "As", "As", "As", "As", "As", "Ga", "Ga", "Ga", "Ga", "Ga", "As", "As", "As", "As", "As", "Ga", "Ga", "Ga", "Ga", "Ga", "As", "As", "As", "As", "As", "Ga", "Ga", "Ga", "Ga", "Ti", "Ti", "As", "As", "Ga", "As", "As", "As", "Ti", "Ti", "Ti", "Ti", "Ti", "Ti", "Ti", "Ti", "Ti", "Pd", "Pd", "Pd", "Pd", "Pd", "Pd", "Pd", "Pd", "Pd", "Ti", "Ti", "Ti", "Ti", "Ti", "Ti", "Ti", "Ti", "Ti", "Ti", "Ti", "Ti", "Ti", "Ti", "Ti", "Ti", "Ti", "Ti", "Pd", "Pd", "Pd", "Pd", "Pd", "Pd", "Pd", "Pd", "Pd", "Ti", "Ti", "Ti", "Ti", "Ti", "Ti", "Ti", "Ti", "Ti", "Ti", "Ti", "Ti", "Ti", "Ti", "Ti", "Ti", "Ti", "Ti"], "cartesian_positions_angstrom": [[-3.871, 10.017, -14.859], [-5.195, 7.295, -14.721], [-0.911, 8.621, -14.709], [-2.309, 5.802, -14.601], [-1.084, 2.081, -14.173], [0.257, 4.67, -14.187], [-3.742, 3.318, -14.319], [1.483, 7.216, -14.352], [-6.335, 4.646, -14.205], [-3.028, 7.94, -13.208], [3.524, 7.784, -12.939], [-2.047, 10.192, -12.833], [1.154, 2.73, -12.572], [-5.26, 9.096, -12.646], [-0.798, 6.859, -12.528], [-4.151, 5.866, -12.495], [0.786, 9.265, -12.449], [-1.77, 4.061, -12.227], [-4.21, 3.5, -11.761], [-0.871, 1.653, -11.362], [0.489, 4.922, -11.362], [-6.541, 4.443, -10.976], [-3.816, 10.278, -10.921], [1.589, 7.18, -10.946], [-1.024, 8.93, -10.528], [-5.174, 6.865, -10.409], [-2.602, 6.21, -10.279], [-2.732, 1.867, -9.584], [0.277, 3.029, -9.594], [-2.054, 4.126, -8.759], [2.119, 4.433, -8.548], [-6.067, 4.387, -8.584], [-1.981, 7.899, -8.537], [1.983, 7.785, -8.499], [-4.071, 4.08, -7.156], [-3.972, 11.994, -7.138], [-0.003, 7.914, -7.1], [-3.993, 8.076, -7.07], [0.041, 3.991, -7.048], [-4.022, 1.998, -5.755], [-3.988, 6.041, -5.688], [-3.984, 10.05, -5.652], [-0.03, 1.962, -5.685], [-0.008, 5.972, -5.644], [2.005, 6.015, -4.253], [-2.005, 2.005, -4.253], [-2.005, 6.015, -4.253], [-2.005, 10.024, -4.253], [-6.015, 6.015, -4.253], [2.005, 8.019, -2.835], [-2.005, 4.01, -2.835], [-2.005, 8.019, -2.835], [-6.015, 4.01, -2.835], [2.005, 4.01, -2.835], [-4.01, 8.019, -1.418], [4.01, 8.019, -1.418], [0.0, 4.01, -1.418], [0.0, 8.019, -1.418], [-4.01, 4.01, -1.418], [-4.01, 10.024, 0.0], [0.0, 2.005, 0.0], [0.0, 6.015, 0.0], [-4.01, 2.005, 0.0], [-4.01, 6.015, 0.0], [-2.005, 6.015, 1.418], [-2.005, 10.024, 1.418], [-6.015, 6.015, 1.418], [2.005, 6.015, 1.418], [-2.005, 2.005, 1.418], [-2.005, 8.019, 2.835], [-6.015, 4.01, 2.835], [2.005, 4.01, 2.835], [2.005, 8.019, 2.835], [-2.005, 4.01, 2.835], [0.0, 4.01, 4.253], [0.0, 8.019, 4.253], [-4.01, 4.01, 4.253], [-4.01, 8.019, 4.253], [0.0, 0.0, 4.253], [-0.053, 5.987, 5.646], [-3.929, 2.026, 5.632], [-4.037, 6.015, 5.735], [-4.045, 10.012, 5.665], [0.022, 2.022, 5.714], [-1.949, 10.046, 6.927], [1.915, 5.905, 7.071], [-2.015, 5.939, 7.131], [-1.975, 2.086, 7.142], [-6.031, 6.093, 7.219], [1.973, 7.978, 8.381], [-1.901, 8.07, 8.36], [-6.09, 3.933, 8.468], [-1.833, 4.021, 8.704], [1.839, 4.052, 8.739], [-3.922, 8.668, 9.439], [-4.115, 11.196, 9.577], [-4.068, 3.91, 9.732], [0.041, 8.049, 9.84], [2.189, 5.278, 11.333], [-1.941, 4.063, 11.399], [-3.405, 1.771, 11.532], [-0.449, 6.347, 11.581], [0.669, 2.886, 11.773], [-4.436, 5.109, 11.89], [-3.412, 8.272, 11.85], [3.462, 7.704, 11.901], [-1.293, 1.877, 13.195], [-1.229, 8.684, 13.209], [-2.525, 6.184, 13.28], [-6.594, 4.612, 13.306], [1.327, 7.369, 13.321], [-5.258, 7.262, 13.334], [0.157, 4.758, 13.461], [-3.974, 3.229, 13.522], [-3.956, 9.968, 13.621], [0.718, 2.622, 15.005], [-1.911, 4.003, 14.944], [-1.92, 10.644, 15.199], [2.055, 5.341, 15.274], [0.743, 9.289, 15.215], [-4.581, 5.344, 15.178], [3.373, 8.023, 15.233], [-0.596, 6.691, 15.261], [-3.232, 7.962, 15.286], [0.028, 4.605, 16.911], [-5.31, 7.298, 16.874], [-2.588, 5.922, 16.93], [-1.259, 2.041, 16.867], [-6.614, 4.684, 16.837], [-3.884, 3.336, 16.884], [1.411, 7.341, 16.966], [-3.938, 10.015, 16.936], [-1.247, 8.673, 16.964], [-1.935, 3.946, 18.834], [0.742, 2.612, 18.79], [-4.648, 5.304, 18.762], [0.774, 9.382, 18.77], [3.457, 8.051, 18.758], [-1.924, 10.736, 18.735], [-0.598, 6.629, 18.754], [2.076, 5.282, 18.732], [-3.308, 7.98, 18.725], [-3.972, 3.338, 20.599], [-1.23, 1.966, 20.641], [-6.604, 4.653, 20.675], [-1.293, 8.679, 20.384], [1.439, 7.312, 20.405], [-3.931, 10.006, 20.447], [-2.631, 6.006, 20.453], [0.103, 4.64, 20.511], [-5.274, 7.318, 20.558], [-1.926, 4.04, 22.238], [0.752, 2.682, 22.348], [-4.558, 5.354, 22.35], [0.697, 9.261, 22.182], [3.381, 7.932, 22.333], [-1.949, 10.595, 22.315], [-0.596, 6.681, 22.195], [2.088, 5.352, 22.252], [-3.236, 8.003, 22.261], [-3.887, 3.24, 24.068], [-1.4, 1.99, 24.04], [-6.583, 4.614, 24.086], [-1.207, 8.595, 24.193], [1.323, 7.308, 24.204], [-3.953, 9.935, 24.188], [-2.493, 6.037, 24.204], [0.054, 4.761, 24.14], [-5.231, 7.404, 24.152]]}, "structure_relaxed_in_r2scan": {"lattice_angstrom": [[4.01, 8.019, 0.0], [-8.019, 4.01, 0.0], [-3.563, -3.3, 40.389]], "species": ["Pd", "Pd", "Pd", "Pd", "Pd", "Pd", "Pd", "Pd", "Pd", "As", "Ti", "Ti", "Ti", "Ti", "Ti", "Ti", "Ti", "Ti", "As", "As", "As", "Ti", "As", "Ga", "Ga", "Ga", "Ga", "Ga", "Ti", "As", "As", "As", "As", "As", "Ga", "Ga", "Ga", "Ga", "Ga", "As", "As", "As", "As", "As", "Ga", "Ga", "Ga", "Ga", "Ga", "As", "As", "As", "As", "As", "Ga", "Ga", "Ga", "Ga", "Ga", "As", "As", "As", "As", "As", "Ga", "Ga", "Ga", "Ga", "Ga", "As", "As", "As", "As", "As", "Ga", "Ga", "Ga", "Ga", "Ga", "As", "As", "As", "As", "As", "Ga", "Ga", "Ga", "Ga", "Ga", "As", "As", "As", "As", "As", "Ga", "Ga", "Ga", "Ga", "Ti", "Ti", "As", "As", "Ga", "As", "As", "As", "Ti", "Ti", "Ti", "Ti", "Ti", "Ti", "Ti", "Ti", "Ti", "Pd", "Pd", "Pd", "Pd", "Pd", "Pd", "Pd", "Pd", "Pd", "Ti", "Ti", "Ti", "Ti", "Ti", "Ti", "Ti", "Ti", "Ti", "Ti", "Ti", "Ti", "Ti", "Ti", "Ti", "Ti", "Ti", "Ti", "Pd", "Pd", "Pd", "Pd", "Pd", "Pd", "Pd", "Pd", "Pd", "Ti", "Ti", "Ti", "Ti", "Ti", "Ti", "Ti", "Ti", "Ti", "Ti", "Ti", "Ti", "Ti", "Ti", "Ti", "Ti", "Ti", "Ti"], "cartesian_positions_angstrom": [[-3.868, 10.045, -14.838], [-5.165, 7.288, -14.732], [-0.854, 8.622, -14.672], [-2.26, 5.825, -14.616], [-1.086, 2.05, -14.31], [0.274, 4.642, -14.302], [-3.693, 3.318, -14.399], [1.522, 7.22, -14.392], [-6.279, 4.673, -14.184], [-2.96, 7.95, -13.146], [3.554, 7.804, -12.929], [-2.01, 10.245, -12.842], [1.148, 2.748, -12.6], [-5.212, 9.084, -12.586], [-0.718, 6.81, -12.515], [-4.138, 5.876, -12.534], [0.853, 9.273, -12.386], [-1.678, 3.991, -12.358], [-4.131, 3.519, -11.81], [-0.807, 1.651, -11.306], [0.482, 4.868, -11.234], [-6.486, 4.448, -10.998], [-3.749, 10.27, -10.895], [1.61, 7.121, -10.98], [-1.091, 8.997, -10.567], [-5.152, 6.968, -10.502], [-2.578, 6.093, -10.294], [-2.697, 1.888, -9.589], [0.369, 2.911, -9.475], [-2.055, 4.102, -8.666], [2.101, 4.413, -8.474], [-6.116, 4.52, -8.549], [-1.995, 7.882, -8.587], [1.96, 7.78, -8.517], [-4.099, 4.1, -7.14], [-4.012, 11.995, -7.146], [-0.028, 7.924, -7.125], [-3.974, 8.056, -7.073], [-0.011, 4.02, -7.003], [-4.034, 2.004, -5.754], [-3.985, 6.042, -5.661], [-3.986, 10.044, -5.655], [-0.037, 1.964, -5.669], [-0.01, 6.004, -5.631], [2.005, 6.015, -4.253], [-2.005, 2.005, -4.253], [-2.005, 6.015, -4.253], [-2.005, 10.024, -4.253], [-6.015, 6.015, -4.253], [2.005, 8.019, -2.835], [-2.005, 4.01, -2.835], [-2.005, 8.019, -2.835], [-6.015, 4.01, -2.835], [2.005, 4.01, -2.835], [-4.01, 8.019, -1.418], [4.01, 8.019, -1.418], [0.0, 4.01, -1.418], [0.0, 8.019, -1.418], [-4.01, 4.01, -1.418], [-4.01, 10.024, 0.0], [0.0, 2.005, 0.0], [0.0, 6.015, 0.0], [-4.01, 2.005, 0.0], [-4.01, 6.015, 0.0], [-2.005, 6.015, 1.418], [-2.005, 10.024, 1.418], [-6.015, 6.015, 1.418], [2.005, 6.015, 1.418], [-2.005, 2.005, 1.418], [-2.005, 8.019, 2.835], [-6.015, 4.01, 2.835], [2.005, 4.01, 2.835], [2.005, 8.019, 2.835], [-2.005, 4.01, 2.835], [0.0, 4.01, 4.253], [0.0, 8.019, 4.253], [-4.01, 4.01, 4.253], [-4.01, 8.019, 4.253], [0.0, 0.0, 4.253], [-0.054, 5.991, 5.638], [-3.922, 2.026, 5.621], [-4.038, 6.014, 5.72], [-4.053, 10.012, 5.663], [0.021, 2.02, 5.706], [-1.943, 10.042, 6.912], [1.906, 5.903, 7.079], [-2.018, 5.922, 7.123], [-1.978, 2.102, 7.144], [-6.028, 6.088, 7.208], [1.96, 7.991, 8.362], [-1.895, 8.061, 8.335], [-6.061, 3.929, 8.452], [-1.789, 4.028, 8.69], [1.821, 4.034, 8.737], [-3.924, 8.691, 9.394], [-4.108, 11.208, 9.548], [-4.026, 3.879, 9.719], [0.032, 8.042, 9.85], [2.22, 5.23, 11.278], [-1.948, 4.058, 11.452], [-3.408, 1.793, 11.526], [-0.444, 6.309, 11.551], [0.701, 2.834, 11.736], [-4.454, 5.086, 11.875], [-3.402, 8.296, 11.814], [3.479, 7.697, 11.869], [-1.287, 1.864, 13.167], [-1.218, 8.681, 13.146], [-2.53, 6.18, 13.249], [-6.589, 4.598, 13.29], [1.314, 7.412, 13.26], [-5.233, 7.243, 13.3], [0.181, 4.722, 13.422], [-3.931, 3.251, 13.562], [-3.999, 9.963, 13.611], [0.714, 2.616, 14.974], [-1.871, 4.013, 14.939], [-1.927, 10.646, 15.201], [2.014, 5.364, 15.273], [0.736, 9.299, 15.218], [-4.569, 5.335, 15.192], [3.344, 8.031, 15.237], [-0.599, 6.702, 15.218], [-3.212, 7.957, 15.248], [0.036, 4.612, 16.967], [-5.309, 7.315, 16.865], [-2.579, 5.935, 16.943], [-1.256, 2.043, 16.912], [-6.619, 4.693, 16.839], [-3.887, 3.336, 16.923], [1.405, 7.336, 16.982], [-3.946, 10.008, 16.929], [-1.248, 8.669, 16.96], [-1.941, 3.964, 18.852], [0.764, 2.616, 18.792], [-4.641, 5.323, 18.72], [0.759, 9.364, 18.757], [3.455, 8.03, 18.725], [-1.932, 10.722, 18.7], [-0.6, 6.649, 18.77], [2.09, 5.289, 18.741], [-3.302, 7.984, 18.705], [-3.982, 3.336, 20.576], [-1.236, 1.956, 20.614], [-6.601, 4.648, 20.652], [-1.297, 8.681, 20.417], [1.436, 7.323, 20.441], [-3.919, 10.011, 20.461], [-2.636, 6.014, 20.455], [0.094, 4.646, 20.523], [-5.263, 7.306, 20.606], [-1.94, 4.024, 22.25], [0.751, 2.654, 22.353], [-4.58, 5.343, 22.382], [0.705, 9.289, 22.218], [3.41, 7.952, 22.358], [-1.95, 10.63, 22.372], [-0.607, 6.68, 22.218], [2.1, 5.341, 22.252], [-3.236, 8.002, 22.322], [-3.891, 3.27, 24.082], [-1.369, 1.99, 24.051], [-6.589, 4.64, 24.166], [-1.207, 8.613, 24.173], [1.353, 7.292, 24.158], [-3.961, 9.954, 24.199], [-2.515, 6.011, 24.198], [0.063, 4.729, 24.093], [-5.257, 7.392, 24.152]]}}, {"contact_face": "(001)", "contact_strains_percent": [6.8, -6.1], "area_angstrom2": 96.5, "formula": "As55Ga48Pd31Ti69", "electron_barrier_eV": 0.6, "hole_barrier_eV": 0.63, "interface_energy_J_per_m2": 0.14, "rough_electron_barriers_at_the_semiconductors_upper_and_lower_faces_from_the_field_in_its_middle_eV": [0.7, 0.5], "k_mesh": [4, 4, 1], "largest_force_eV_per_angstrom": 0.074, "relaxation_settled": true, "thickest_mixed_layer_angstrom": 2.5, "contact_atoms": 100, "contact_atoms_over_3.6_angstrom_from_the_semiconductors": 56, "structure_from_the_learned_potential": {"lattice_angstrom": [[4.01, 8.019, 0.0], [-8.019, 8.019, 0.0], [2.519, -6.346, 40.457]], "species": ["Ti", "Ti", "Ti", "Ti", "Ti", "Ti", "Ti", "Ti", "Ti", "Ti", "Pd", "Pd", "Pd", "Pd", "Pd", "Pd", "Pd", "Pd", "Pd", "Pd", "Ti", "Ti", "Ti", "As", "Ti", "Ti", "As", "Ti", "Ti", "Ti", "Ti", "As", "As", "As", "As", "As", "Ga", "Ti", "Ga", "Ga", "Ga", "Ga", "Ga", "As", "As", "As", "As", "As", "As", "Ga", "Ga", "Ga", "Ga", "Ga", "Ga", "As", "As", "As", "As", "As", "As", "Ga", "Ga", "Ga", "Ga", "Ga", "Ga", "As", "As", "As", "As", "As", "As", "Ga", "Ga", "Ga", "Ga", "Ga", "Ga", "As", "As", "As", "As", "As", "As", "Ga", "Ga", "Ga", "Ga", "Ga", "Ga", "As", "As", "As", "As", "As", "As", "Ga", "Ga", "Ga", "Ga", "Ga", "Ga", "As", "As", "As", "As", "As", "As", "Ga", "Ga", "Ga", "Ga", "Ga", "Ga", "As", "As", "As", "As", "As", "As", "Ga", "Ga", "Ga", "Ga", "Ga", "Ga", "Pd", "As", "Ti", "Ti", "Ti", "Ti", "As", "Ti", "Ti", "As", "Ti", "Ti", "Ti", "As", "As", "As", "Ti", "Ti", "Ti", "Ti", "Ti", "Ti", "Ti", "Ti", "Ti", "Ti", "Pd", "Pd", "Pd", "Pd", "Pd", "Pd", "Pd", "Pd", "Pd", "Pd", "Ti", "Ti", "Ti", "Ti", "Ti", "Ti", "Ti", "Ti", "Ti", "Ti", "Ti", "Ti", "Ti", "Ti", "Ti", "Ti", "Ti", "Ti", "Ti", "Ti", "Pd", "Pd", "Pd", "Pd", "Pd", "Pd", "Pd", "Pd", "Pd", "Pd", "Ti", "Ti", "Ti", "Ti", "Ti", "Ti", "Ti", "Ti", "Ti", "Ti"], "cartesian_positions_angstrom": [[3.618, 7.634, -16.377], [0.688, 6.812, -16.357], [-0.033, 9.985, -16.308], [-5.708, 8.373, -16.285], [1.543, 3.653, -16.248], [-2.853, 9.119, -16.224], [-4.85, 5.156, -16.186], [-2.078, 6.061, -16.215], [-1.341, 2.911, -16.201], [-3.668, 12.313, -16.111], [1.798, 8.66, -14.971], [2.512, 5.783, -14.886], [-2.692, 14.417, -14.827], [0.487, 1.862, -14.751], [-4.722, 10.125, -14.701], [-1.641, 10.955, -14.645], [-0.229, 4.91, -14.631], [-1.085, 8.006, -14.537], [-3.939, 7.22, -14.539], [-3.054, 4.257, -14.483], [0.54, 9.887, -13.164], [-6.044, 11.941, -13.06], [-6.319, 8.31, -13.011], [-3.434, 11.827, -12.969], [0.992, 6.807, -12.867], [-1.22, 13.157, -12.855], [2.94, 8.523, -12.682], [-3.062, 9.347, -12.67], [-2.036, 6.115, -12.599], [-0.739, 3.004, -12.479], [-4.18, 14.158, -12.437], [-0.902, 8.333, -11.918], [-4.241, 7.257, -11.917], [-3.15, 3.939, -11.884], [-6.326, 10.196, -11.387], [0.045, 5.106, -11.337], [-2.549, 14.372, -10.398], [-4.077, 11.819, -10.436], [2.314, 6.079, -10.283], [-1.494, 2.139, -10.081], [-2.037, 5.978, -9.958], [-2.695, 9.734, -9.892], [-5.373, 9.921, -9.198], [-2.077, 12.087, -8.756], [2.045, 8.063, -8.724], [-2.04, 3.992, -8.506], [-2.008, 7.934, -8.444], [2.068, 4.213, -8.438], [-6.001, 7.782, -8.395], [0.089, 8.056, -7.178], [-0.052, 11.985, -7.161], [3.936, 8.026, -7.124], [-3.936, 12.104, -7.059], [-0.061, 4.055, -7.07], [-3.964, 7.898, -6.986], [0.006, 2.015, -5.698], [0.018, 6.072, -5.694], [-0.016, 10.012, -5.707], [-4.022, 5.909, -5.635], [-4.008, 10.016, -5.702], [-4.001, 14.08, -5.645], [-6.015, 6.015, -4.253], [-6.015, 10.024, -4.253], [2.005, 6.015, -4.253], [-2.005, 2.005, -4.253], [-2.005, 6.015, -4.253], [-2.005, 10.024, -4.253], [-6.015, 8.019, -2.835], [2.005, 4.01, -2.835], [2.005, 8.019, -2.835], [-2.005, 4.01, -2.835], [-2.005, 8.019, -2.835], [-2.005, 12.029, -2.835], [-4.01, 4.01, -1.418], [-4.01, 8.019, -1.418], [-4.01, 12.029, -1.418], [0.0, 0.0, -1.418], [0.0, 4.01, -1.418], [0.0, 8.019, -1.418], [-4.01, 6.015, 0.0], [-4.01, 10.024, 0.0], [-4.01, 14.034, 0.0], [0.0, 2.005, 0.0], [0.0, 6.015, 0.0], [0.0, 10.024, 0.0], [-2.005, 2.005, 1.418], [-2.005, 6.015, 1.418], [-2.005, 10.024, 1.418], [-6.015, 6.015, 1.418], [-6.015, 10.024, 1.418], [2.005, 6.015, 1.418], [-2.005, 4.01, 2.835], [-2.005, 8.019, 2.835], [-2.005, 12.029, 2.835], [-6.015, 8.019, 2.835], [2.005, 4.01, 2.835], [2.005, 8.019, 2.835], [0.0, 0.0, 4.253], [0.0, 4.01, 4.253], [0.0, 8.019, 4.253], [-4.01, 4.01, 4.253], [-4.01, 8.019, 4.253], [-4.01, 12.029, 4.253], [0.053, 1.981, 5.656], [-0.008, 6.012, 5.706], [0.056, 10.027, 5.676], [-4.083, 6.022, 5.651], [-4.074, 10.032, 5.692], [-3.998, 14.034, 5.691], [-2.013, 10.108, 6.98], [-2.097, 5.972, 7.028], [2.113, 9.935, 7.087], [2.022, 5.951, 7.12], [-6.019, 6.108, 7.162], [-6.07, 9.965, 7.212], [-2.065, 8.093, 8.321], [-1.997, 3.944, 8.435], [-2.034, 12.101, 8.522], [2.25, 7.907, 8.58], [1.94, 3.961, 8.604], [-5.959, 8.004, 8.769], [0.018, 8.426, 9.435], [0.048, 11.227, 9.687], [-0.12, 4.384, 9.945], [-4.107, 11.918, 10.06], [-3.873, 15.177, 10.272], [-2.941, 9.218, 10.348], [-0.932, 6.508, 11.048], [-3.712, 6.112, 11.044], [-1.792, 12.656, 11.199], [-5.353, 8.072, 11.306], [1.697, 7.549, 11.432], [-0.413, 9.638, 11.681], [-1.659, 1.905, 11.924], [-2.519, 4.237, 12.236], [-4.525, 13.582, 12.338], [-6.297, 10.264, 12.4], [-3.54, 10.535, 12.488], [0.693, 4.963, 12.53], [-2.739, 7.736, 12.636], [-6.345, 6.596, 13.087], [-0.193, 7.663, 13.242], [-0.937, 11.426, 13.283], [-0.098, 0.361, 13.319], [-4.137, 5.761, 13.908], [-0.369, 2.943, 14.026], [1.056, 9.874, 14.177], [-4.913, 8.665, 14.148], [-5.537, 11.75, 14.327], [1.865, 6.662, 14.313], [-1.352, 5.747, 14.393], [-2.88, 12.56, 14.443], [-1.837, 9.341, 14.474], [-3.023, 7.411, 15.834], [-0.907, 11.3, 16.02], [-3.766, 10.412, 15.916], [-5.808, 6.634, 15.952], [-4.548, 13.754, 16.105], [0.628, 4.84, 15.932], [-6.614, 9.676, 15.948], [2.737, 8.785, 15.889], [-0.086, 7.897, 15.955], [-2.178, 3.884, 15.963], [-3.975, 5.355, 17.405], [-1.932, 9.266, 17.553], [-4.773, 8.513, 17.558], [-2.744, 12.486, 17.541], [-5.552, 11.667, 17.513], [-0.364, 2.82, 17.522], [-7.577, 7.726, 17.594], [1.654, 6.865, 17.595], [-1.196, 6.044, 17.519], [0.863, 9.955, 17.502], [-2.955, 7.267, 19.242], [-0.928, 11.298, 19.194], [-3.745, 10.492, 19.255], [-5.741, 6.477, 19.234], [-4.547, 13.682, 19.244], [0.633, 4.835, 19.205], [-6.568, 9.706, 19.299], [2.635, 8.883, 19.308], [-0.166, 8.041, 19.277], [-2.198, 4.04, 19.187], [-1.938, 9.308, 20.866], [-3.945, 5.264, 20.866], [-2.749, 12.513, 20.838], [-4.744, 8.466, 20.867], [-7.568, 7.65, 20.845], [1.649, 6.785, 20.849], [-5.575, 11.746, 20.876], [-0.39, 2.927, 20.865], [0.826, 10.107, 20.896], [-1.15, 5.964, 20.829], [-2.908, 7.244, 22.459], [-0.968, 11.347, 22.469], [-3.753, 10.508, 22.438], [-5.777, 6.48, 22.451], [-4.562, 13.716, 22.486], [0.633, 4.853, 22.538], [-6.599, 9.685, 22.417], [2.64, 8.847, 22.467], [-0.133, 7.987, 22.462], [-2.155, 4.057, 22.526]]}, "structure_relaxed_in_r2scan": {"lattice_angstrom": [[4.01, 8.019, 0.0], [-8.019, 8.019, 0.0], [2.5, -6.359, 40.466]], "species": ["Ti", "Ti", "Ti", "Ti", "Ti", "Ti", "Ti", "Ti", "Ti", "Ti", "Pd", "Pd", "Pd", "Pd", "Pd", "Pd", "Pd", "Pd", "Pd", "Pd", "Ti", "Ti", "Ti", "As", "Ti", "Ti", "As", "Ti", "Ti", "Ti", "Ti", "As", "As", "As", "As", "As", "Ga", "Ti", "Ga", "Ga", "Ga", "Ga", "Ga", "As", "As", "As", "As", "As", "As", "Ga", "Ga", "Ga", "Ga", "Ga", "Ga", "As", "As", "As", "As", "As", "As", "Ga", "Ga", "Ga", "Ga", "Ga", "Ga", "As", "As", "As", "As", "As", "As", "Ga", "Ga", "Ga", "Ga", "Ga", "Ga", "As", "As", "As", "As", "As", "As", "Ga", "Ga", "Ga", "Ga", "Ga", "Ga", "As", "As", "As", "As", "As", "As", "Ga", "Ga", "Ga", "Ga", "Ga", "Ga", "As", "As", "As", "As", "As", "As", "Ga", "Ga", "Ga", "Ga", "Ga", "Ga", "As", "As", "As", "As", "As", "As", "Ga", "Ga", "Ga", "Ga", "Ga", "Ga", "Pd", "As", "Ti", "Ti", "Ti", "Ti", "As", "Ti", "Ti", "As", "Ti", "Ti", "Ti", "As", "As", "As", "Ti", "Ti", "Ti", "Ti", "Ti", "Ti", "Ti", "Ti", "Ti", "Ti", "Pd", "Pd", "Pd", "Pd", "Pd", "Pd", "Pd", "Pd", "Pd", "Pd", "Ti", "Ti", "Ti", "Ti", "Ti", "Ti", "Ti", "Ti", "Ti", "Ti", "Ti", "Ti", "Ti", "Ti", "Ti", "Ti", "Ti", "Ti", "Ti", "Ti", "Pd", "Pd", "Pd", "Pd", "Pd", "Pd", "Pd", "Pd", "Pd", "Pd", "Ti", "Ti", "Ti", "Ti", "Ti", "Ti", "Ti", "Ti", "Ti", "Ti"], "cartesian_positions_angstrom": [[3.637, 7.638, -16.425], [0.722, 6.83, -16.327], [-0.006, 10.005, -16.303], [-5.695, 8.391, -16.295], [1.568, 3.667, -16.288], [-2.831, 9.145, -16.257], [-4.866, 5.187, -16.174], [-2.055, 6.065, -16.184], [-1.3, 2.897, -16.255], [-3.656, 12.346, -16.16], [1.905, 8.701, -14.957], [2.529, 5.814, -14.892], [-2.718, 14.448, -14.816], [0.531, 1.891, -14.798], [-4.656, 10.178, -14.762], [-1.676, 10.955, -14.673], [-0.211, 4.835, -14.688], [-1.09, 8.018, -14.599], [-3.939, 7.26, -14.645], [-3.065, 4.201, -14.588], [0.53, 9.836, -13.162], [-6.085, 12.01, -13.091], [-6.392, 8.346, -12.999], [-3.458, 11.852, -13.074], [1.006, 6.777, -12.776], [-1.316, 13.251, -12.747], [2.925, 8.546, -12.635], [-3.042, 9.433, -12.609], [-2.044, 6.098, -12.589], [-0.756, 3.035, -12.474], [-4.221, 14.152, -12.391], [-0.909, 8.289, -11.974], [-4.247, 7.331, -12.066], [-3.177, 3.948, -12.002], [-6.258, 10.231, -11.411], [0.056, 5.098, -11.3], [-2.512, 14.241, -10.337], [-4.122, 11.809, -10.557], [2.282, 6.045, -10.161], [-1.475, 2.133, -10.071], [-2.071, 5.983, -9.951], [-2.693, 9.773, -9.878], [-5.356, 9.925, -9.21], [-2.108, 12.067, -8.704], [2.039, 8.073, -8.688], [-2.039, 3.994, -8.493], [-2.031, 7.942, -8.44], [2.059, 4.19, -8.394], [-6.009, 7.781, -8.418], [0.066, 8.052, -7.164], [-0.059, 11.978, -7.161], [3.95, 8.03, -7.118], [-3.938, 12.098, -7.024], [-0.066, 4.045, -7.055], [-3.989, 7.888, -6.984], [0.004, 2.01, -5.685], [0.013, 6.064, -5.688], [-0.015, 10.014, -5.697], [-4.021, 5.899, -5.632], [-4.014, 10.002, -5.687], [-4.004, 14.09, -5.631], [-6.015, 6.015, -4.253], [-6.015, 10.024, -4.253], [2.005, 6.015, -4.253], [-2.005, 2.005, -4.253], [-2.005, 6.015, -4.253], [-2.005, 10.024, -4.253], [-6.015, 8.019, -2.835], [2.005, 4.01, -2.835], [2.005, 8.019, -2.835], [-2.005, 4.01, -2.835], [-2.005, 8.019, -2.835], [-2.005, 12.029, -2.835], [-4.01, 4.01, -1.418], [-4.01, 8.019, -1.418], [-4.01, 12.029, -1.418], [0.0, 0.0, -1.418], [0.0, 4.01, -1.418], [0.0, 8.019, -1.418], [-4.01, 6.015, 0.0], [-4.01, 10.024, 0.0], [-4.01, 14.034, 0.0], [0.0, 2.005, 0.0], [0.0, 6.015, 0.0], [0.0, 10.024, 0.0], [-2.005, 2.005, 1.418], [-2.005, 6.015, 1.418], [-2.005, 10.024, 1.418], [-6.015, 6.015, 1.418], [-6.015, 10.024, 1.418], [2.005, 6.015, 1.418], [-2.005, 4.01, 2.835], [-2.005, 8.019, 2.835], [-2.005, 12.029, 2.835], [-6.015, 8.019, 2.835], [2.005, 4.01, 2.835], [2.005, 8.019, 2.835], [0.0, 0.0, 4.253], [0.0, 4.01, 4.253], [0.0, 8.019, 4.253], [-4.01, 4.01, 4.253], [-4.01, 8.019, 4.253], [-4.01, 12.029, 4.253], [0.054, 1.988, 5.65], [-0.006, 6.01, 5.7], [0.058, 10.031, 5.656], [-4.072, 6.019, 5.65], [-4.087, 10.036, 5.675], [-3.994, 14.032, 5.689], [-2.015, 10.104, 6.949], [-2.086, 5.976, 7.039], [2.107, 9.949, 7.075], [2.022, 5.946, 7.123], [-6.012, 6.082, 7.172], [-6.072, 9.955, 7.221], [-2.074, 8.114, 8.294], [-1.995, 3.942, 8.44], [-2.031, 12.068, 8.517], [2.235, 7.924, 8.551], [1.949, 3.959, 8.602], [-5.969, 7.982, 8.751], [0.004, 8.384, 9.449], [0.058, 11.229, 9.71], [-0.108, 4.41, 9.953], [-4.101, 11.888, 10.071], [-3.903, 15.157, 10.243], [-2.978, 9.211, 10.329], [-0.868, 6.532, 11.081], [-3.763, 6.113, 11.015], [-1.822, 12.647, 11.241], [-5.373, 8.069, 11.288], [1.72, 7.562, 11.442], [-0.495, 9.626, 11.676], [-1.68, 1.933, 11.943], [-2.484, 4.304, 12.158], [-4.544, 13.564, 12.344], [-6.315, 10.25, 12.346], [-3.517, 10.542, 12.487], [0.716, 4.965, 12.513], [-2.741, 7.737, 12.619], [-6.351, 6.57, 13.08], [-0.192, 7.678, 13.276], [-0.911, 11.42, 13.294], [-0.053, 0.374, 13.309], [-4.128, 5.739, 13.881], [-0.358, 2.948, 14.042], [1.046, 9.853, 14.177], [-4.936, 8.664, 14.12], [-5.564, 11.731, 14.305], [1.864, 6.685, 14.299], [-1.347, 5.72, 14.377], [-2.898, 12.524, 14.415], [-1.827, 9.343, 14.489], [-3.04, 7.421, 15.794], [-0.885, 11.37, 15.975], [-3.778, 10.362, 15.857], [-5.803, 6.612, 15.956], [-4.544, 13.782, 16.03], [0.647, 4.893, 15.92], [-6.63, 9.61, 15.941], [2.728, 8.787, 15.921], [-0.096, 7.907, 15.989], [-2.145, 3.852, 15.9], [-3.949, 5.355, 17.41], [-1.938, 9.28, 17.539], [-4.768, 8.521, 17.543], [-2.755, 12.495, 17.51], [-5.552, 11.665, 17.481], [-0.349, 2.833, 17.494], [-7.568, 7.708, 17.583], [1.669, 6.861, 17.584], [-1.192, 6.05, 17.52], [0.856, 9.995, 17.498], [-2.954, 7.276, 19.232], [-0.933, 11.308, 19.179], [-3.752, 10.499, 19.235], [-5.734, 6.475, 19.221], [-4.545, 13.671, 19.236], [0.646, 4.83, 19.2], [-6.561, 9.705, 19.278], [2.645, 8.893, 19.276], [-0.16, 8.054, 19.246], [-2.19, 4.044, 19.198], [-1.941, 9.323, 20.853], [-3.95, 5.273, 20.856], [-2.754, 12.511, 20.839], [-4.748, 8.476, 20.864], [-7.568, 7.65, 20.828], [1.661, 6.79, 20.834], [-5.574, 11.733, 20.87], [-0.374, 2.912, 20.86], [0.837, 10.098, 20.866], [-1.14, 5.978, 20.838], [-2.918, 7.256, 22.45], [-0.957, 11.349, 22.452], [-3.762, 10.508, 22.438], [-5.79, 6.5, 22.465], [-4.572, 13.734, 22.518], [0.646, 4.859, 22.529], [-6.591, 9.672, 22.453], [2.65, 8.834, 22.499], [-0.121, 7.992, 22.454], [-2.146, 4.053, 22.504]]}}, {"contact_face": "(101)", "contact_strains_percent": [4.4, -4.6], "area_angstrom2": 48.2, "formula": "As27Ga24Pd14Ti31", "electron_barrier_eV": 0.34, "hole_barrier_eV": 0.88, "interface_energy_J_per_m2": 0.27, "rough_electron_barriers_at_the_semiconductors_upper_and_lower_faces_from_the_field_in_its_middle_eV": [0.4, 0.28], "k_mesh": [6, 4, 1], "largest_force_eV_per_angstrom": 0.096, "relaxation_settled": true, "thickest_mixed_layer_angstrom": 2.6, "contact_atoms": 45, "contact_atoms_over_3.6_angstrom_from_the_semiconductors": 20, "structure_from_the_learned_potential": {"lattice_angstrom": [[4.01, 4.01, 0.0], [-8.019, 4.01, 0.0], [2.405, 1.207, 38.665]], "species": ["Ti", "Ti", "Ti", "Pd", "Pd", "Pd", "Ti", "Ti", "Ti", "As", "As", "Ti", "Pd", "Ti", "As", "Ti", "Ga", "Ti", "Ga", "Ga", "As", "As", "As", "Ga", "Ga", "Ga", "As", "As", "As", "Ga", "Ga", "Ga", "As", "As", "As", "Ga", "Ga", "Ga", "As", "As", "As", "Ga", "Ga", "Ga", "As", "As", "As", "Ga", "Ga", "Ga", "As", "As", "As", "Ga", "Ga", "Ga", "As", "As", "As", "Ga", "Ga", "Ga", "As", "Ti", "Pd", "As", "Ti", "Ti", "As", "Ti", "Ti", "Ti", "Pd", "Pd", "Pd", "Ti", "Ti", "Ti", "Ti", "Ti", "Ti", "Pd", "Pd", "Pd", "Ti", "Ti", "Ti", "Ti", "Ti", "Ti", "Pd", "Pd", "Pd", "Ti", "Ti", "Ti"], "cartesian_positions_angstrom": [[0.685, 3.26, -15.759], [-5.962, 4.592, -15.785], [-0.643, 5.956, -15.732], [-1.884, 3.534, -15.013], [-0.516, 0.723, -14.94], [-3.308, 6.073, -14.876], [1.242, 5.239, -13.762], [-4.093, 3.858, -13.706], [2.209, 2.414, -13.535], [-6.595, 3.922, -13.268], [-0.216, 3.204, -13.119], [-1.434, 5.5, -12.755], [-3.816, 6.21, -11.849], [-0.403, 1.046, -11.841], [-3.248, 2.512, -11.648], [-5.24, 3.973, -11.083], [1.984, 2.409, -10.66], [0.123, 4.202, -10.722], [-2.209, 5.692, -10.065], [-1.527, 2.131, -9.745], [-6.025, 3.975, -8.686], [1.914, 4.004, -8.626], [-1.985, 4.027, -8.342], [-4.004, 7.989, -7.214], [-4.14, 3.996, -7.096], [0.04, 4.032, -6.984], [-4.024, 6.024, -5.72], [0.005, 1.952, -5.708], [-4.004, 2.033, -5.645], [-2.005, 2.005, -4.253], [-2.005, 6.015, -4.253], [-6.015, 6.015, -4.253], [-2.005, 4.01, -2.835], [-6.015, 4.01, -2.835], [2.005, 4.01, -2.835], [0.0, 0.0, -1.418], [0.0, 4.01, -1.418], [-4.01, 4.01, -1.418], [0.0, 2.005, 0.0], [0.0, 6.015, 0.0], [-4.01, 6.015, 0.0], [-2.005, 6.015, 1.418], [2.005, 2.005, 1.418], [-2.005, 2.005, 1.418], [-6.015, 4.01, 2.835], [2.005, 4.01, 2.835], [-2.005, 4.01, 2.835], [0.0, 4.01, 4.253], [-4.01, 4.01, 4.253], [0.0, 0.0, 4.253], [-0.018, 6.013, 5.682], [-4.013, 6.027, 5.708], [0.019, 1.994, 5.663], [-1.996, 1.937, 7.03], [1.991, 2.028, 7.116], [-2.006, 6.046, 7.139], [-1.95, 3.93, 8.409], [-6.023, 4.084, 8.591], [1.973, 4.021, 8.586], [-3.799, 4.179, 9.894], [-0.075, 3.989, 9.966], [-4.115, 7.737, 10.04], [-0.593, 6.016, 11.384], [-5.91, 4.616, 11.397], [-3.144, 5.988, 11.483], [-0.209, 2.331, 11.823], [3.121, 3.898, 12.84], [-2.788, 3.094, 12.841], [-4.359, 5.218, 13.427], [0.141, 4.507, 13.672], [-5.665, 2.953, 13.725], [1.251, 1.774, 13.91], [-1.192, 2.075, 14.895], [-2.276, 4.736, 15.026], [-3.753, 7.602, 15.213], [-3.661, 2.345, 15.753], [1.738, 3.719, 15.825], [-4.938, 5.015, 15.941], [-0.732, 3.995, 16.893], [-2.089, 6.669, 16.98], [0.58, 1.396, 16.977], [-3.268, 4.218, 17.773], [-4.623, 6.949, 17.844], [-1.974, 1.589, 17.761], [-0.295, 5.939, 18.933], [-5.63, 4.61, 18.963], [1.047, 3.303, 18.962], [-1.574, 3.527, 19.79], [-2.907, 6.203, 19.809], [-0.23, 0.874, 19.813], [-3.914, 3.909, 20.993], [-5.252, 6.574, 20.986], [1.442, 5.256, 20.97], [-1.107, 5.48, 21.783], [-6.458, 4.134, 21.816], [0.233, 2.79, 21.804]]}, "structure_relaxed_in_r2scan": {"lattice_angstrom": [[4.01, 4.01, 0.0], [-8.019, 4.01, 0.0], [2.457, 1.154, 38.578]], "species": ["Ti", "Ti", "Ti", "Pd", "Pd", "Pd", "Ti", "Ti", "Ti", "As", "As", "Ti", "Pd", "Ti", "As", "Ti", "Ga", "Ti", "Ga", "Ga", "As", "As", "As", "Ga", "Ga", "Ga", "As", "As", "As", "Ga", "Ga", "Ga", "As", "As", "As", "Ga", "Ga", "Ga", "As", "As", "As", "Ga", "Ga", "Ga", "As", "As", "As", "Ga", "Ga", "Ga", "As", "As", "As", "Ga", "Ga", "Ga", "As", "As", "As", "Ga", "Ga", "Ga", "As", "Ti", "Pd", "As", "Ti", "Ti", "As", "Ti", "Ti", "Ti", "Pd", "Pd", "Pd", "Ti", "Ti", "Ti", "Ti", "Ti", "Ti", "Pd", "Pd", "Pd", "Ti", "Ti", "Ti", "Ti", "Ti", "Ti", "Pd", "Pd", "Pd", "Ti", "Ti", "Ti"], "cartesian_positions_angstrom": [[0.645, 3.324, -15.717], [-5.997, 4.62, -15.804], [-0.673, 5.987, -15.679], [-1.908, 3.529, -15.014], [-0.531, 0.761, -14.884], [-3.4, 6.079, -14.858], [1.266, 5.29, -13.64], [-4.091, 3.89, -13.706], [2.152, 2.413, -13.524], [-6.583, 3.908, -13.339], [-0.294, 3.179, -13.113], [-1.467, 5.479, -12.733], [-3.813, 6.187, -11.877], [-0.256, 1.02, -11.785], [-3.454, 2.566, -11.524], [-5.473, 4.084, -11.088], [2.088, 2.578, -10.667], [0.06, 4.104, -10.774], [-2.237, 5.733, -10.06], [-1.61, 2.072, -9.772], [-5.988, 3.976, -8.638], [1.957, 3.991, -8.561], [-1.956, 4.026, -8.38], [-3.961, 7.984, -7.188], [-4.09, 3.992, -7.097], [0.056, 4.028, -6.993], [-4.013, 6.016, -5.699], [0.006, 1.954, -5.69], [-3.998, 2.028, -5.635], [-2.005, 2.005, -4.253], [-2.005, 6.015, -4.253], [-6.015, 6.015, -4.253], [-2.005, 4.01, -2.835], [-6.015, 4.01, -2.835], [2.005, 4.01, -2.835], [0.0, 0.0, -1.418], [0.0, 4.01, -1.418], [-4.01, 4.01, -1.418], [0.0, 2.005, 0.0], [0.0, 6.015, 0.0], [-4.01, 6.015, 0.0], [-2.005, 6.015, 1.418], [2.005, 2.005, 1.418], [-2.005, 2.005, 1.418], [-6.015, 4.01, 2.835], [2.005, 4.01, 2.835], [-2.005, 4.01, 2.835], [0.0, 4.01, 4.253], [-4.01, 4.01, 4.253], [0.0, 0.0, 4.253], [-0.012, 6.016, 5.666], [-4.006, 6.03, 5.697], [0.016, 1.998, 5.652], [-1.994, 1.954, 7.032], [1.99, 2.03, 7.114], [-1.993, 6.045, 7.132], [-1.945, 3.946, 8.406], [-6.022, 4.077, 8.572], [1.972, 4.032, 8.562], [-3.82, 4.223, 9.866], [-0.065, 4.004, 9.99], [-4.103, 7.738, 9.99], [-0.62, 6.02, 11.413], [-5.938, 4.559, 11.427], [-3.195, 6.007, 11.46], [-0.251, 2.414, 11.915], [3.261, 3.959, 12.813], [-2.801, 3.127, 12.819], [-4.359, 5.174, 13.435], [0.151, 4.511, 13.73], [-5.7, 2.935, 13.714], [1.286, 1.819, 13.965], [-1.257, 2.022, 14.823], [-2.293, 4.77, 15.042], [-3.832, 7.493, 15.202], [-3.664, 2.372, 15.784], [1.751, 3.748, 15.871], [-4.933, 4.993, 15.967], [-0.733, 3.978, 16.842], [-2.086, 6.679, 16.956], [0.583, 1.366, 16.905], [-3.248, 4.228, 17.816], [-4.61, 6.946, 17.897], [-1.917, 1.615, 17.802], [-0.311, 5.899, 18.875], [-5.653, 4.593, 18.928], [1.013, 3.262, 18.902], [-1.569, 3.525, 19.791], [-2.895, 6.206, 19.806], [-0.226, 0.862, 19.804], [-3.94, 3.854, 20.912], [-5.279, 6.556, 20.912], [1.421, 5.224, 20.881], [-1.099, 5.451, 21.748], [-6.463, 4.127, 21.802], [0.226, 2.761, 21.787]]}}], "notes_on_the_results": {"notes": ["in cells 1, 2, 3 and 4 the two interfaces together are rich in the semiconductor's anions, as the search could choose among a face's endings and add atoms; a real contact with fewer to draw on could have another barrier", "in all of its cells the two crystals have mixed, so the interface isn't abrupt: the barrier there is that of the mixed layer found, and not of the contact's own crystal and face, and the interface energy includes the heat of that reaction, as far as this thin cell and short search let it go", "the search could add or remove atoms at the chemical potentials given, as if from a reservoir, and the interface energy includes what that gained; had the two crystals been their only source, with pure elements left over, the same cells would give 0.71 J/m², or less if those elements reacted in turn", "the calculated gap is 0.2 to 0.4 eV narrower than the measured one"]}, "run_times": ["structure search with the learned potential PET-MAD, 5 runs (96 to 203 atoms): 450 to 918 s each on 16 vCPUs (AMD EPYC, Intel Xeon).", "r²SCAN relaxation in our DFT code, 3 runs (96 to 169 atoms): 193 to 308 s each on 16 vCPUs (AMD EPYC).", "r²SCAN single point in our DFT code (149 atoms): 460 s on 60 vCPUs (AMD EPYC).", "r²SCAN single point in our DFT code, 2 runs (169 to 203 atoms): 227 to 663 s each on 60 vCPUs (AMD EPYC, Intel Xeon).", "r²SCAN relaxation in our DFT code (203 atoms): 466 s on 60 vCPUs (Intel Xeon).", "r²SCAN single point in our DFT code (96 atoms): 395 s on 16 vCPUs (Intel Xeon)."]}